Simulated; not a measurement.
{"formula": "Pd4Si", "space_group": "Cmmm", "property": "vacancy", "of": {"defect": "Pd vacancy", "site": ["Pd", "4i", 0, 0.3569, 0], "charge": 0}, "method": {"name": "r²SCAN supercell, relaxed in a fixed cell", "program": "dft", "known_error": "In 25 pure metals the vacancy's energy was 0.3 eV from the measured one on average and up to 1.1 eV off; no alloy or metallic compound was checked, and of magnetic compounds only two oxides, whose O vacancies were 0.3 and 0.9 eV too high."}, "notes": ["It is in a supercell of 60 atoms that repeats every 9.8 Å.", "In the compound the chemical potential of Pd is at most its element's, and wherever it is lower, the vacancy costs less by as much.", "An element's sites are numbered in the order in which the structure lists them."], "values": {"formation_energy_with_its_atom_put_in_its_element_eV": 1.47, "the_same_with_no_atom_moved_eV": 1.58, "element_as": "fcc Pd (space group Fm-3m, ferromagnetic in r²SCAN, unlike the real metal; the moments lower that metal by about 10 meV per Pd atom)", "change_of_net_moment_muB": 0.0}, "structure": {"cell": {"a": 3.986, "b": 9.819, "c": 3.871}, "sites": [["Pd", "4i", 0, 0.3569, 0], ["Pd", "4j", 0, 0.1452, 0.5], ["Si", "2a", 0, 0, 0]], "relaxed_in": "r²SCAN", "starting_structure": "a calculated one from the Alexandria database"}, "ground_state": {"method": "r²SCAN", "program": "dft", "energy_above_hull_meV_per_atom": 20, "magnetic_order": "none"}, "notes_on_the_results": {"notes": ["Of the sites that DFT relaxed, the cheapest is Pd1.", "Relaxing moves the nearest atoms: 2 Si by 0.03 Å outwards; 9 Pd by up to 0.12 Å inwards.", "A learned potential (PET-OMat) gave DFT its first guesses, and found no other low minimum by pushing the atoms around this vacancy. Also relaxed: Pd2, 0.09 eV higher (its largest move is Pd's 0.11 Å)."]}, "run_times": {"this_property": ["The learned potential PET-OMat, relaxations of a supercell with a vacancy (59 atoms, 2 defect positions): 49 s on 16 vCPUs (AMD EPYC).", "r²SCAN relaxation in a fixed cell, 2 runs (59 atoms, 3×3×3 k-mesh, 5 steps): 5 s each on one H100 GPU.", "r²SCAN relaxation in a fixed cell (60 atoms, 3×3×3 k-mesh, 4 steps): 2.3 min on 4 vCPUs (AMD EPYC 9R45).", "r²SCAN single point, 3 runs: from 9 s (5 atoms, 324 k-points) to 10 min (59 atoms, 3×3×3 k-mesh, spin-polarised) on 4 vCPUs, summing to 14 min.", "r²SCAN single point, 4 runs: from 13 s (5 atoms, 1,920 k-points) to 71 s (59 atoms, 3×3×3 k-mesh, spin-polarised) on 16 vCPUs, summing to 3.0 min.", "r²SCAN single point, 3 runs (59 atoms): from 5 s (3×3×3 k-mesh, spin-polarised) to 6 s (160 k-points) on one H100 GPU, summing to 17 s.", "Together these used 2.1 vCPU-hours and 27 s of an H100.", "Its runs, timed or not, include those on the perfect crystal, but not any shared ones behind its element's energy."]}}